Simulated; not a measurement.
{"formula": "Cs5Au4I", "space_group": "P4/mmm", "property": "electric field gradients and quadrupole couplings", "method": {"name": "r²SCAN", "program": "dft", "known_error": "These runs use's own PAW data, which differ from the ground state's."}, "notes": ["The gradients are for atoms at rest. Vzz is the tensor's principal value of largest size. A coupling is the size of eQVzz/h, for the isotope's tabulated quadrupole moment Q (Stone, IAEA, INDC(NDS)-0833, 2021). A site's number counts its element's sites in the structure's order.", "Spin–orbit coupling is left out, which can move the gradients at and beside Au and I. In our tests it moved some heavy elements' by next to nothing, and Bi's in Bi₂Se₃ by over half.", "The remaining notes are on the crystal's structure and ground state.", "In an intermetallic compound, boride, carbide or silicide of a transition metal, the gap in r²SCAN can be too wide as well as too narrow."], "values": {"sites": {"Cs1": {"Vzz_1e21_V_per_m2": 1.6, "asymmetry": 0.0, "isotope": "133Cs", "quadrupole_coupling_size_MHz": 0.133, "highest_NQR_line_MHz": 0.028}, "Cs2": {"Vzz_1e21_V_per_m2": 1.51, "asymmetry": 0.0, "isotope": "133Cs", "quadrupole_coupling_size_MHz": 0.125, "highest_NQR_line_MHz": 0.027}, "Cs3": {"Vzz_1e21_V_per_m2": -1.33, "asymmetry": 0.0, "isotope": "133Cs", "quadrupole_coupling_size_MHz": 0.11, "highest_NQR_line_MHz": 0.024}, "Au1": {"Vzz_1e21_V_per_m2": -1.57, "asymmetry": 0.0, "Vzz_axis": "along c", "isotope": "197Au", "quadrupole_coupling_size_MHz": 20.7, "highest_NQR_line_MHz": 10.4}, "Au2": {"Vzz_1e21_V_per_m2": -0.93, "asymmetry": 0.0, "Vzz_axis": "along c", "isotope": "197Au", "quadrupole_coupling_size_MHz": 12.3, "highest_NQR_line_MHz": 6.13}, "I": {"Vzz_1e21_V_per_m2": 6.2, "asymmetry": 0.0, "isotope": "127I", "quadrupole_coupling_size_MHz": 103, "highest_NQR_line_MHz": 30.9}}}, "structure": {"cell": {"a": 4.361, "c": 21.632}, "sites": [["Cs", "1a", 0, 0, 0], ["Cs", "2g", 0, 0, 0.1942], ["Cs", "2g", 0, 0, 0.3902], ["Au", "2h", 0.5, 0.5, 0.0972], ["Au", "2h", 0.5, 0.5, 0.2903], ["I", "1d", 0.5, 0.5, 0.5]], "relaxed_in": "r²SCAN", "starting_structure": "a calculated one from the Alexandria database"}, "ground_state": {"method": "r²SCAN", "program": "dft", "energy_above_hull_meV_per_atom": 13, "magnetic_order": "none"}, "notes_on_the_results": {"notes": ["By Löwdin's projections in the DFT code, Au1's d orbitals hold 9.83 electrons, and dxy + dx²−y² − (dxz + dyz)/2 − dz² is 0.00, with z along the axis of Vzz; Au2's d orbitals hold 9.83 electrons, and dxy + dx²−y² − (dxz + dyz)/2 − dz² is 0.00, with z along the axis of Vzz. These counts move charge from anions to cations, so they compare only between sites with like neighbours, and to about 0.03 electron. A positive imbalance makes Vzz more positive, but uneven p orbitals, which aren't counted, often outweigh it.", "The gradient at Au1 and Au2 is less sure than the known error says. Those of linear gold(I) were 11 to 38% too small, and those of square-planar gold(III) up to 1.9 mm/s off, most of all where the measured one is near zero."]}, "run_times": {"this_property": ["r²SCAN single point with electric field gradients (10 atoms, 98 k-points): 20 s on 4 vCPUs (Intel Xeon).", "r²SCAN single point (10 atoms, 98 k-points): 19 s on 4 vCPUs (Intel Xeon).", "Together these used 2.6 vCPU-minutes."]}}